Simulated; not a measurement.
{"formula": "Ni2Se3", "space_group": "R-3c", "property": "magnetocrystalline anisotropy and orbital moments", "method": {"name": "r²SCAN with spin–orbit coupling, in the projected form, by second variation, summed by tetrahedra, without the spins' canting", "program": "dft", "known_error": "On 20 ferromagnetic metals in our tests, given their measured structures and orders, it had the measured easy direction for 16 and the anisotropy constant within a factor of two for 10, but another order can reverse its sign. r²SCAN has no unique form for spins that can tilt. On 60 random magnets with small cells, in the DFT code but with smearing, older PAW data and coarser k-meshes, the spin–orbit part in its multicollinear form, which we trust less, differed from the projected form's by a median of 21%, and had the other sign for 6."}, "notes": ["The anisotropy is for 0 K, and includes the dipolar energy. We haven't tested the orbital moments against measurements.", "The remaining notes are on the crystal's structure and ground state.", "Without a U, r²SCAN can turn an insulating sulfide or selenide with moments into a metal, as r²SCAN did GaV₄S₈ in our tests, though most such metals had no gap in HSE06 either."], "caution": "The crystal's structure or ground state is in some doubt; see the notes after the results.", "values": {"anisotropy_constant_MJ_per_m3": 0.093, "anisotropy_energy_meV_per_magnetic_atom": 0.025, "easy_axis": "a", "hard_axis": "[0.50 1 −0.69]", "direction_is_clear_of_the_k_point_error": true, "orbital_moments_μB": {"spins along a": {"Ni": 0.027, "Se": -0.002}, "spins along [0.50 1 0.16]": {"Ni": 0.023, "Se": 0.001}}}, "structure": {"cell": {"a": 6.12, "c": 16.05}, "sites": [["Ni", "12c", 0, 0, 0.1529], ["Se", "18e", 0.3065, 0, 0.25]], "relaxed_in": "r²SCAN", "starting_structure": "a calculated one from the Open Quantum Materials Database"}, "ground_state": {"method": "r²SCAN", "program": "dft", "energy_above_hull_meV_per_atom": 53, "magnetic_order": "antiferromagnetic", "kind_of_order_is_decided_in_this_method": false}, "notes_on_the_results": {"notes": ["In the calculated order, spins are parallel out to 3.12 Å, and opposed in 2/3 of the Ni–Ni pairs at 3.56 Å and in 2/3 at 4.18 Å. The real crystal's pattern can be another.", "Spin–orbit coupling is added to the collinear state by second variation. In r²SCAN the spin moments within atomic spheres are Ni ±0.41 μB.", "The easiest direction is a. Spins along [0.50 1 0.16] cost 0.0251 meV per magnetic atom more, and along [0.50 1 −0.69], the hardest, 0.0663. The barrier between the first two is K = 0.093 MJ/m³, to within about 0.025 from the k-points and how they are summed. The order has less symmetry than the crystal, and this is for the domain whose spins are reversed by the shortest step along [110] and kept by that along a.", "In meV per magnetic atom, the energy along [0.50 1 0.16] less that along a is made of +0.0227 from spin–orbit coupling in second variation with smearing, +0.0037 from removing the smearing and −0.0012 from the dipolar fields between the atoms (without a sample's shape). Half the change in each element's spin–orbit energy is Ni +0.0059, Se +0.0163. That splits what two elements cause together equally between them, and would add up to the first part if second order were exact.", "Orbital moments are means over a site's atoms, projected on orthogonalised (Löwdin) atomic orbitals, in second variation, and positive where parallel to the atom's spin.", "The dipolar part is summed over the spin density of the run without spin–orbit coupling. It leaves out each atom's field on itself, taking an atom to be all the points that lie nearest to it.", "In its projected form, r²SCAN sees the spin density only along the direction that is being tested, so a tilt of the spins away from that direction has no exchange field. Symmetry lets the spins cant when they lie along some of these directions. The projected form leaves out the energy of that canting, which can exceed the whole anisotropy, and reverse its sign.", "The finest k-mesh has 864 points. The directions' energies are summed on it by tetrahedra, which have no smearing but converge more slowly with the k-mesh. The density, the spin and orbital moments and the elements' shares have a Gaussian smearing of 0.1 eV. The PAW data and the cutoff, of 528 eV, are the defaults of the DFT code.", "The remaining notes are on the crystal's structure and ground state.", "Another structure of this formula, one from OQMD in space group P-31c, lies 20 meV per atom below the crystal.", "The magnetic order is undecided, since the lowest states are too close to rank with confidence. DFT often gives a metal weak moments that the real one lacks, so this one's may not be real.", "In its magnetic order, a distortion strains the crystal by up to 0.3%, which is averaged out in the structure that is given."]}, "run_times": {"this_property": ["r²SCAN single point (20 atoms, 108 k-points, spin-polarised): 36 s on 16 vCPUs (Intel Xeon).", "NumPy and SciPy, dipolar sum over the spin density: 11 s on 16 vCPUs (Intel Xeon).", "r²SCAN single point with force-theorem magnetic anisotropy, continued from the converged state (20 atoms, 108 k-points, 864-point k-mesh for the non-self-consistent bands, spin-polarised): 12 min on 16 vCPUs (Intel Xeon).", "Together these used 3.5 vCPU-hours."]}}